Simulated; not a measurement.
{"material": "amorphous SiO₂/largely crystalline HfO₂ with an oxide layer of 75% Sn and 25% Ca", "family": "dipole layers between amorphous silica and largely crystalline hafnia", "design": {"dopant": "Ca", "codopant": "Sn", "share": 75}, "added_cations_1e14_per_cm2": {"Ca": 1.81, "Sn": 5.44}, "method": "Learned potentials made this structure. NEP89 quenched the two films, and PET-MAD relaxed them, and then, with every mass set to 25 u, melted the middle of the stack at 5000 K, held it at 3200 K for 4.5 ps, cooled it to 1400 K in 9 ps and then to 100 K, and relaxed it. r²SCAN at 500 eV (PAW, Γ point, dipole correction) then relaxed it for up to 12 steps, towards 0.12 eV/Å. Atoms tagged 0 stayed where the potentials put them, and those tagged 2 moved as one body. The undoped stacks' and crystalline oxides' values were calculated beforehand in the DFT code, with the same PAW files. A threshold shift is the vacuum step of a blank, which is the same stack with a layer of HfO₂, less this stack's.", "check_against_measurements": "This method missed its check: for six elements, differences between mean shifts were 0.32 V off, where 0.25 was allowed and predicting no change gives 0.44. That supports a large change's direction, and not its size. The other quantities are unchecked. No measured shift was compared for Ca. No measured shift was compared for Sn.", "limits": "There is no silicon channel, gate metal or fixed charge, and the layer was put at the interface by hand. The potentials have no explicit long-range electrostatics. PET-MAD's energies favour large dipoles more than r²SCAN's do, so it probably exaggerates differences between layers. The slab's free faces can set its gap. The melt's height is fixed by an assumed volume for each oxide, which the added thickness mostly repeats.", "note": "This is one small glass. Its step scatters from glass to glass by 0.6 to 1.2 V, depending on the layer, so only the mean of many is a prediction. A state's shares are as the DFT code divides it among the atoms, and another division would give other shares.", "zero_of_the_shifts": "The blank only adds HfO₂ to HfO₂, which should shift nothing, yet its vacuum step lies 0.26 ± 0.05 V from that of the stack with no layer, for an unknown cause. So the zero of these shifts is unsure by about that much, and those from the blank were mostly more negative than the measured ones. This layer's mean shift is negative from the blank and positive from the stack with no layer, so the calculation doesn't show which way it moves a threshold.", "threshold_shift_of_all_cells_V": {"mean": -0.205, "standard_error": 0.081, "cells": 120, "mean_from_the_stack_with_no_layer": 0.043}, "r2SCAN": {"vacuum_step_hafnia_less_silica_eV": -1.621, "slab_gap_eV": 3.133, "highest_filled_state_shares": {"Si": 0.03, "O": 0.96, "Hf": 0.0, "Sn": 0.0, "Ca": 0.0}, "lowest_empty_state_shares": {"Si": 0.03, "O": 0.59, "Hf": 0.04, "Sn": 0.32, "Ca": 0.02}, "threshold_shift_V": 0.148, "largest_force_left_eV_per_angstrom": 0.108, "dopants": {"Ca": {"effective_coordination_number": 4.01, "oxygen_bond_angstrom": 2.286, "share_of_its_oxygens_on_Si": 0.56, "share_of_its_oxygens_on_Hf": 0.56}, "Sn": {"effective_coordination_number": 4.93, "oxygen_bond_angstrom": 2.015, "share_of_its_oxygens_on_Si": 0.42, "share_of_its_oxygens_on_Hf": 0.46}}, "Si_O_Si_bridges": 40, "oxygens_on_one_Si": 16, "O_O_bonds": 0}, "structure_from_the_learned_potentials": {"cell_angstrom": [10.5, 10.5, 29.0], "elements": "Si Si O O O O O Si O O Si O O O Si O O O Si O O Si Si O O O O Si O O O O Si O Si O Si O Si O O O O O Si O Si Si Si O O Si Si O O O O O O Si O O O O O Si O Si Si O Si O O O O Hf O Hf Hf Hf O O O O O O Hf Hf Hf O O O Hf Hf Hf O O O O O Hf O O O O Hf Hf O O Hf O Hf O O O Hf Hf O O O Hf Hf O O Hf O Hf Hf O Hf O Hf O O O O O O O O O O O O O O O O O O Sn O O Sn O O Ca O Sn Sn Ca O O Sn Sn O", "tags": "0001110101000000110010010001101100011110110111111000000001011011000101102221221221121121121221121121222211112222121212121211112221221111111122221111111111111111111111", "positions_angstrom": [[7.484, 8.54, 6.175], [7.099, 0.85, 6.163], [1.597, 6.34, 5.832], [6.055, 0.443, 14.496], [3.327, 4.268, 13.424], [8.375, 8.065, 10.558], [4.735, 9.194, 8.841], [1.509, 7.988, 11.038], [6.748, 2.186, 5.297], [3.848, 1.936, 12.565], [2.865, 2.581, 6.3], [6.34, 3.605, 7.407], [8.898, 7.745, 6.221], [1.711, 3.65, 5.863], [1.023, 4.974, 6.474], [5.766, 0.5, 7.063], [1.352, 6.604, 10.26], [6.902, 8.789, 13.274], [5.43, 6.338, 5.938], [4.28, 2.982, 5.66], [8.182, 2.553, 10.628], [6.027, 9.98, 8.313], [9.657, 0.68, 7.993], [8.738, 0.119, 11.271], [5.428, 6.012, 7.553], [2.886, 7.628, 7.789], [1.308, 4.886, 8.076], [3.984, 3.509, 12.148], [6.033, 6.544, 11.628], [9.919, 5.189, 6.282], [6.849, 0.297, 9.464], [9.501, 7.491, 13.314], [6.574, 5.019, 8.19], [10.076, 2.051, 8.788], [5.82, 3.424, 5.866], [1.574, 1.999, 10.304], [7.481, 1.121, 10.726], [0.306, 5.235, 12.841], [0.458, 6.711, 13.434], [6.456, 7.503, 5.508], [5.323, 3.63, 15.101], [10.01, 4.832, 9.973], [7.07, 8.876, 7.723], [1.582, 7.629, 12.622], [3.816, 4.215, 15.025], [9.168, 4.698, 15.159], [6.464, 5.017, 11.353], [5.569, 9.545, 13.84], [9.287, 9.352, 10.371], [3.097, 2.569, 7.899], [2.08, 8.963, 5.703], [1.762, 10.338, 6.534], [2.645, 7.499, 6.185], [8.332, 1.097, 7.183], [2.472, 10.2, 7.977], [7.482, 9.965, 5.363], [10.321, 6.966, 8.233], [2.683, 8.768, 10.265], [4.007, 6.961, 5.495], [0.509, 5.798, 9.161], [9.604, 0.212, 14.311], [2.395, 1.121, 5.779], [9.476, 9.85, 8.883], [3.495, 3.632, 10.562], [0.201, 0.15, 6.863], [9.241, 6.435, 7.112], [7.943, 5.784, 7.803], [4.649, 0.821, 11.702], [3.154, 8.936, 8.711], [0.271, 9.094, 11.031], [3.016, 2.32, 9.618], [5.884, 4.93, 5.21], [5.468, 4.327, 21.773], [5.47, 7.828, 21.766], [7.995, 0.834, 21.967], [0.141, 7.757, 19.653], [7.992, 7.832, 21.964], [4.211, 0.828, 23.35], [5.136, 0.716, 19.739], [9.461, 4.33, 23.362], [2.741, 7.824, 21.957], [4.876, 8.542, 14.916], [1.412, 6.017, 20.155], [0.221, 0.84, 21.769], [7.943, 9.809, 16.267], [6.235, 1.163, 11.732], [4.213, 4.326, 23.356], [7.847, 2.45, 18.565], [0.296, 0.987, 19.535], [5.501, 2.58, 23.73], [4.114, 6.179, 20.03], [0.217, 4.328, 21.779], [9.461, 7.831, 23.351], [7.729, 7.371, 12.26], [10.499, 4.342, 19.648], [3.062, 2.574, 23.785], [6.54, 2.61, 20.163], [9.032, 0.622, 18.584], [0.253, 9.582, 23.713], [7.817, 2.805, 13.975], [1.63, 9.578, 22.246], [0.219, 7.826, 21.768], [2.745, 0.831, 21.96], [3.062, 9.576, 23.771], [6.615, 6.08, 20.051], [7.644, 9.654, 18.216], [5.268, 4.363, 19.63], [5.549, 3.941, 12.087], [8.312, 6.086, 23.784], [9.465, 0.832, 23.354], [5.472, 0.838, 21.771], [1.626, 2.578, 22.259], [0.983, 9.594, 20.036], [5.501, 9.579, 23.718], [1.046, 7.108, 17.871], [6.877, 6.08, 22.255], [2.574, 2.834, 17.878], [7.993, 4.331, 21.976], [2.866, 3.236, 15.931], [3.063, 6.081, 23.782], [5.169, 7.908, 19.629], [6.88, 9.582, 22.254], [7.82, 2.347, 16.492], [6.478, 7.828, 17.957], [7.89, 6.132, 18.373], [1.264, 4.496, 17.926], [4.21, 7.825, 23.345], [1.625, 6.075, 22.258], [8.314, 9.581, 23.782], [10.469, 5.626, 16.562], [0.252, 6.082, 23.73], [6.877, 2.582, 22.261], [6.615, 9.528, 20.118], [9.205, 4.457, 17.884], [1.348, 1.28, 17.893], [1.442, 2.727, 20.063], [3.853, 4.543, 18.17], [3.984, 7.505, 17.788], [9.391, 2.682, 19.85], [4.075, 9.58, 19.618], [8.314, 2.58, 23.79], [5.501, 6.079, 23.722], [0.253, 2.578, 23.733], [2.742, 4.327, 21.973], [6.523, 4.764, 9.765], [4.094, 2.313, 19.154], [7.944, 5.146, 12.175], [6.445, 0.859, 18.235], [6.72, 4.276, 18.194], [9.103, 6.927, 16.88], [10.23, 2.949, 10.418], [0.742, 6.745, 15.029], [6.778, 5.95, 16.124], [2.703, 6.123, 18.526], [3.743, 5.754, 15.569], [8.931, 8.371, 19.001], [0.338, 0.484, 12.58], [9.36, 6.036, 19.83], [5.109, 7.068, 16.198], [7.163, 4.037, 15.602], [9.614, 8.638, 15.388], [10.336, 2.609, 12.374], [4.032, 1.076, 10.165], [7.895, 0.929, 14.999], [9.276, 4.019, 13.262], [4.544, 9.922, 12.562]]}, "structure_after_r2SCAN": {"cell_angstrom": [10.5, 10.5, 29.0], "elements": "Si Si O O O O O Si O O Si O O O Si O O O Si O O Si Si O O O O Si O O O O Si O Si O Si O Si O O O O O Si O Si Si Si O O Si Si O O O O O O Si O O O O O Si O Si Si O Si O O O O Hf O Hf Hf Hf O O O O O O Hf Hf Hf O O O Hf Hf Hf O O O O O Hf O O O O Hf Hf O O Hf O Hf O O O Hf Hf O O O Hf Hf O O Hf O Hf Hf O Hf O Hf O O O O O O O O O O O O O O O O O O Sn O O Sn O O Ca O Sn Sn Ca O O Sn Sn O", "tags": "0001110101000000110010010001101100011110110111111000000001011011000101102221221221121121121221121121222211112222121212121211112221221111111122221111111111111111111111", "positions_angstrom": [[7.484, 8.54, 6.175], [7.099, 0.85, 6.163], [1.597, 6.34, 5.832], [5.773, 0.705, 14.34], [3.046, 4.404, 13.286], [8.21, 8.228, 10.512], [4.735, 9.194, 8.841], [1.452, 8.054, 11.034], [6.748, 2.186, 5.297], [3.795, 2.08, 12.511], [2.865, 2.581, 6.3], [6.34, 3.605, 7.407], [8.898, 7.745, 6.221], [1.711, 3.65, 5.863], [1.023, 4.974, 6.474], [5.766, 0.5, 7.063], [1.325, 6.648, 10.277], [6.754, 8.907, 13.42], [5.43, 6.338, 5.938], [4.28, 2.982, 5.66], [8.132, 2.637, 10.531], [6.027, 9.98, 8.313], [9.657, 0.68, 7.993], [8.703, 0.232, 11.251], [5.428, 6.012, 7.553], [2.886, 7.628, 7.789], [1.308, 4.886, 8.076], [3.839, 3.652, 12.089], [5.823, 6.735, 11.472], [9.919, 5.189, 6.282], [6.823, 0.309, 9.464], [9.308, 7.694, 13.106], [6.574, 5.019, 8.19], [10.076, 2.051, 8.788], [5.82, 3.424, 5.866], [1.534, 2.118, 10.338], [7.436, 1.212, 10.674], [0.135, 5.416, 12.911], [0.25, 6.936, 13.405], [6.456, 7.503, 5.508], [4.951, 3.858, 15.073], [9.999, 4.877, 9.973], [7.07, 8.876, 7.723], [1.478, 7.731, 12.631], [3.458, 4.476, 14.902], [8.784, 5.055, 15.048], [6.282, 5.201, 11.302], [5.37, 9.745, 13.788], [9.234, 9.436, 10.372], [3.097, 2.569, 7.899], [2.08, 8.963, 5.703], [1.762, 10.338, 6.534], [2.645, 7.499, 6.185], [8.332, 1.097, 7.183], [2.472, 10.2, 7.977], [7.482, 9.965, 5.363], [10.321, 6.966, 8.233], [2.642, 8.804, 10.255], [4.007, 6.961, 5.495], [0.52, 5.819, 9.164], [9.216, 0.503, 14.269], [2.395, 1.121, 5.779], [9.458, 9.861, 8.873], [3.436, 3.746, 10.484], [0.201, 0.15, 6.863], [9.241, 6.435, 7.112], [7.943, 5.784, 7.803], [4.597, 0.973, 11.638], [3.154, 8.936, 8.711], [0.204, 9.152, 11.026], [2.958, 2.404, 9.59], [5.884, 4.93, 5.21], [4.89, 4.804, 21.665], [4.892, 8.305, 21.659], [7.417, 1.311, 21.86], [-0.405, 8.218, 19.55], [7.414, 8.309, 21.856], [3.633, 1.304, 23.243], [4.6, 1.158, 19.616], [8.883, 4.807, 23.254], [2.163, 8.302, 21.85], [4.522, 8.856, 14.835], [0.861, 6.478, 20.055], [-0.358, 1.318, 21.661], [7.5, 10.226, 16.206], [6.184, 1.322, 11.669], [3.634, 4.803, 23.248], [7.312, 2.903, 18.469], [-0.249, 1.452, 19.435], [4.923, 3.057, 23.622], [3.553, 6.662, 19.937], [-0.361, 4.805, 21.672], [8.883, 8.308, 23.243], [7.482, 7.565, 12.174], [9.968, 4.781, 19.556], [2.484, 3.05, 23.677], [5.982, 3.081, 20.049], [8.481, 1.052, 18.538], [-0.325, 10.059, 23.606], [7.521, 3.121, 13.867], [1.051, 10.055, 22.138], [-0.359, 8.304, 21.661], [2.167, 1.308, 21.852], [2.484, 10.053, 23.664], [6.058, 6.553, 19.944], [7.123, 10.098, 18.123], [4.745, 4.83, 19.52], [5.376, 4.18, 12.115], [7.733, 6.563, 23.676], [8.886, 1.309, 23.246], [4.894, 1.315, 21.663], [1.047, 3.055, 22.151], [0.424, 10.06, 19.926], [4.922, 10.056, 23.61], [0.507, 7.56, 17.794], [6.299, 6.557, 22.148], [2.06, 3.266, 17.759], [7.414, 4.808, 21.868], [2.448, 3.57, 15.818], [2.484, 6.558, 23.674], [4.63, 8.349, 19.5], [6.302, 10.059, 22.146], [7.41, 2.76, 16.4], [5.958, 8.213, 17.802], [7.402, 6.586, 18.303], [0.758, 4.932, 17.816], [3.632, 8.302, 23.238], [1.047, 6.552, 22.15], [7.736, 10.058, 23.674], [9.974, 6.042, 16.489], [-0.327, 6.56, 23.622], [6.299, 3.059, 22.153], [6.059, 9.974, 19.998], [8.684, 4.895, 17.812], [0.76, 1.78, 17.776], [0.895, 3.195, 19.97], [3.319, 4.995, 18.083], [3.477, 7.87, 17.623], [8.84, 3.134, 19.764], [3.543, 10.02, 19.446], [7.735, 3.057, 23.682], [4.923, 6.556, 23.615], [-0.325, 3.054, 23.625], [2.163, 4.804, 21.865], [6.444, 4.802, 9.762], [3.548, 2.736, 19.032], [7.749, 5.386, 12.126], [5.922, 1.312, 18.121], [6.189, 4.749, 18.089], [8.584, 7.328, 16.762], [10.171, 2.992, 10.406], [0.365, 7.089, 15.009], [6.351, 6.324, 15.836], [2.162, 6.575, 18.437], [3.388, 6.043, 15.342], [8.359, 8.758, 18.904], [0.14, 0.645, 12.702], [8.829, 6.477, 19.758], [4.661, 7.37, 16.094], [6.784, 4.413, 15.428], [8.846, 8.854, 15.102], [10.157, 2.783, 12.396], [3.981, 1.181, 10.116], [7.543, 1.312, 14.932], [9.069, 4.241, 13.2], [4.477, 10.036, 12.41]]}, "run_times": ["melt and quench of 2 cells with the learned potential PET-MAD, 64 runs (166 atoms): 2,030 to 5,473 s each on 4 vCPUs (AMD EPYC, Intel Xeon).", "r²SCAN relaxation, 126 runs (166 atoms): 122 to 878 s each on 16 vCPUs (AMD EPYC, Intel Xeon).", "HSE06 single point, 4 runs (166 atoms): 543 to 712 s each on 16 vCPUs (AMD EPYC, Intel Xeon)."]}